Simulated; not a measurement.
{"formula": "ZnSnP2", "space_group": "P-4m2", "property": "refractive index and optical absorption", "method": {"name": "r²SCAN by independent particles, moved to HSE06's gap, without excitons, local fields, phonons or spin–orbit coupling", "program": "dft", "known_error": "In our tests on 54 crystals with direct gaps over 1.2 eV, it missed the refractive index measured below the gap by 3% on average, while Abbe numbers were about a quarter too high, and absorption near the edge was often only half the measured."}, "notes": ["The onsets share the error of HSE06's gap. In our tests on 150 semiconductors to which it gave 1 to 4 eV, HSE06 missed the measured gap by 0.3 eV on average, and was up to about 1 eV too narrow in ionic ones."], "caution": "Some of these results are doubtful; see the notes after them.", "structure": {"cell": {"a": 4.004, "c": 5.634}, "sites": [["Zn", "1a", 0, 0, 0], ["Sn", "1c", 0.5, 0.5, 0.5], ["P", "2g", 0, 0.5, 0.2269]], "relaxed_in": "r²SCAN", "starting_structure": "a calculated one from the Alexandria database"}, "values": {"refractive_index_at_long_wavelengths": 3.15, "electronic_permittivity": 9.94, "refractive_index_at_589_nm": 3.6, "refractive_index_at_589_nm_by_polarisation": {"across c": 3.57, "along c": 3.66}, "birefringence_at_long_wavelengths": 0.068, "birefringence_at_589_nm": 0.087, "abbe_number": null, "onset_of_direct_absorption_at_1_per_μm_eV": 1.42, "onset_above_band_gap_eV": 0.13, "onset_of_direct_absorption_at_10_per_μm_eV": 2.44, "direct_absorption_at_589_nm_per_μm": 5.5, "efficiency_of_an_ideal_solar_cell_0.5_μm_thick_by_direct_absorption_percent": 29.0}, "measured": ["Measured on ZnSnP2 (disordered zincblende, F-43m): electronic permittivity 8.3 (300 K)."], "ground_state": {"method": "r²SCAN", "program": "dft", "energy_above_hull_meV_per_atom": 0, "magnetic_order": "none"}, "notes_on_the_results": {"notes": ["Every transition is moved up by 0.42 eV, which makes the least direct gap 1.35 eV, as in HSE06. The band gap in HSE06 is 1.29 eV, and without phonons nothing is absorbed between the two.", "The transition across r²SCAN's least direct gap, at Γ, is allowed: its Kane energy 2|p|²/m is 5.32 eV, as a mean over polarisations (8.0 across c and 0.00 along c). That is summed over the 2 transitions within about 0.03 eV of the lowest. Another strong transition lies only 0.09 eV higher, and isn't counted.", "Some polarisation reaches 1 per μm at 1.39 eV, and at 1.47 eV all of them do, a spread of 0.08 eV. By axis, it is first reached at 1.39 eV across c and 1.47 eV along c.", "Up to 8 eV, the mean ε₂, smoothed, has a peak of 22 at 4.8 eV.", "Light of 589 nm lies above the direct gap, so the index there is the real part of a complex one, which we haven't tested and which can change fast with the wavelength. The mean index rises by 0.3501 from 656 to 486 nm, for an Abbe number of 7.4, which doesn't count, since the crystal absorbs at or near those wavelengths.", "Sunlight (AM1.5G) offers 36.0 mA/cm² above the band gap of 1.29 eV, of which a film 500 nm thick on a mirror, with no reflection at its front, absorbs 31.7 by direct transitions. With only the radiative loss of a perfect absorber with that gap, a film's efficiency would be 29.0%.", "The remaining notes are on the crystal's structure and ground state.", "At its size, the gap in r²SCAN is typically 20 to 40% too narrow, by our tests, and can be under half the real one."]}, "run_times": {"this_property": ["HSE06 single point with band energies (4 atoms, 245 k-points, bands at 2 k-points): 12 s on 16 vCPUs (AMD EPYC).", "r²SCAN single point with independent-particle optics, 2 runs (4 atoms, 392 k-points): 8 s (1 k-point for the optics, 7 empty bands) and 84 s (18 empty bands) on 4 vCPUs.", "Together these used 9.3 vCPU-minutes."]}}